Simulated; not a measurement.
{"formula": "Cs2SrCaCl6", "space_group": "Fm-3m", "property": "relaxed structure and formation energy", "method": {"name": "r²SCAN+rVV10", "program": "dft"}, "notes": ["A learned potential took the relaxation's first steps, and DFT finished it. No distortion of lower symmetry was looked for, except any that an order of spins or orbitals brings, so the crystal may be unstable against one.", "The hull is built from a list of measured and predicted phases of these elements, in the same method. Most of those were relaxed by a learned potential and then loosely by DFT, which in a few left the potential's cell as it was.", "The formation energy is relative to bcc Cs, fcc Sr (ferromagnetic in r²SCAN+rVV10, unlike the real metal; the moments lower that metal by about 8 meV per Sr atom), fcc Ca and Cl₂ molecules.", "Our list of phases has no other structure of this formula, so none was compared.", "The gap of a halide in r²SCAN+rVV10 is typically 25 to 35% too narrow, by our tests."], "structure": {"cell": {"a": 10.984}, "sites": [["Cs", "8c", 0.25, 0.25, 0.25], ["Sr", "4a", 0, 0, 0], ["Ca", "4b", 0.5, 0.5, 0.5], ["Cl", "24e", 0.256, 0, 0]], "relaxed_in": "r²SCAN+rVV10", "before_relaxation": {"source": "a calculated one from the Alexandria database", "space_group": "Fm-3m", "cell": {"a": 11.188}, "sites": [["Cs", "8c", 0.25, 0.25, 0.25], ["Sr", "4a", 0, 0, 0], ["Ca", "4b", 0.5, 0.5, 0.5], ["Cl", "24e", 0.2559, 0, 0]]}}, "values": {"formation_energy_eV_per_atom": -2.685, "energy_above_hull_meV_per_atom": 17, "cohesive_energy_eV_per_atom": 4.04, "band_gap_eV": 5.92, "gap_is_direct": true, "least_direct_gap_eV": 5.92, "density_g_per_cm3": 3.04, "volume_Å3_per_atom": 33.13, "magnetic_order": "none", "dimensions_of_bonding": 3, "is_polar": false, "nearest_neighbours_Å": {"Ca–Cl": 2.68, "Sr–Cl": 2.81, "Cs–Cl": 3.88}, "neighbours": {"Cs": "12 Cl at 3.88 Å [CsCl₁₂ cuboctahedron]", "Sr": "6 Cl at 2.81 Å [SrCl₆ octahedron]", "Ca": "6 Cl at 2.68 Å [CaCl₆ octahedron]", "Cl": "1 Ca at 2.68 Å, 1 Sr at 2.81 Å and 4 Cs at 3.88 Å"}, "lowest_mixture_of_other_formulas": [{"formula": "CsCaCl3", "space_group": "Pm-3m", "share_of_atoms": 0.5, "formation_energy_eV_per_atom": -2.691, "structure_is_from": "the Materials Project"}, {"formula": "CsSr2Cl5", "space_group": "P2_1/c", "share_of_atoms": 0.4, "formation_energy_eV_per_atom": -2.806, "structure_is_by_analogy": true}, {"formula": "CsCl", "space_group": "Pm-3m", "share_of_atoms": 0.1, "formation_energy_eV_per_atom": -2.341, "structure_is_from": "the Materials Project"}], "energy_above_that_mixture_meV_per_atom": 17}, "notes_on_the_results": {"notes": ["Through its 6 Cl, Sr shares corners with 6 Ca. Through its 6 Cl, Ca shares corners with 6 Sr. That count leaves out Cs.", "No moments survive from a start with parallel spins.", "The band gap is direct, at Γ."], "on_the_method": {"known_error": "On compounds with a large volume per atom in our tests, it missed measured formation enthalpies by 0.06 eV per atom and volumes by 1.7% on average. Its competing phases and elements may have used any of our builds. Put on one zero, their energies agreed within 0.13 meV per atom in nine of ten, but about one magnetic run in fifty ended in another state."}}, "run_times": {"relaxation_and_ground_state": ["The learned potential PET-MAD, first guess at the structure, which DFT may not use (10 atoms): 12 s on 4 vCPUs (AMD EPYC).", "r²SCAN+rVV10 single point, 2 runs (10 atoms): 6 s (5×5×5 k-mesh) and 12 s (3×3×3 k-mesh, spin-polarised) on 4 vCPUs (Intel Xeon).", "r²SCAN+rVV10 relaxation (10 atoms, 3×3×3 k-mesh, 5 steps): 9 s on 4 vCPUs (Intel Xeon).", "r²SCAN+rVV10 single point with band energies, 2 runs (10 atoms, 3×3×3 k-mesh): 8 s (bands at 2 k-points) and 9 s (bands at 20 k-points) on 4 vCPUs (Intel Xeon).", "Together these used 3.7 vCPU-minutes."]}}